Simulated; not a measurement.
{"formula": "AcNpN2I", "space_group": "P2_1/m", "property": "Bader charges", "method": {"name": "r²SCAN+rVV10, with Bader's analysis of the density", "program": "our DFT code", "known_error": "In our tests on over 100 crystals, our DFT code's and VASP's mean charges of an element differed by 0.01 e in the median, and by about 0.3 e at most, in perchlorates, where our DFT code's match a calculation with all the electrons."}, "notes": ["Sites are numbered by element in the order of the structure's list, and are given only where an element's atoms differ by 0.05 e or more.", "A Bader charge is not an oxidation state: in a salt it's usually smaller, and in an alloy it also counts how the atoms share the space.", "Our own script averages the atoms' charges, and gives any maximum of the density on a bond between two like atoms of a non-metal or metalloid to those atoms.", "The values leave out spin–orbit coupling.", "The remaining notes are on the crystal's structure and ground state.", "A partly filled 5f shell has several states in r²SCAN, and a calculation can end in one that is up to 0.1 eV per atom above the lowest, with another gap and another ranking of the magnetic orders.", "The ground state's moments on neptunium are the spins alone, without the orbital moments that spin–orbit coupling brings. The real moments on neptunium, and their order, may be quite different, or they may vanish.", "r²SCAN puts the filled 5f levels of neptunium too high and the empty ones too low, so the real gap may be much wider than r²SCAN's, as it was by 1.5 to 2 eV in our tests of three dioxides.", "With spin–orbit coupling a gap in r²SCAN+rVV10 is usually too narrow, so it needn't be nearer the real one than the gap without.", "r²SCAN+rVV10 can choose the wrong magnetic order, or give one to a crystal that really has none."], "values": {"mean_charges_e": {"Ac": 2.01, "Np": 2.01, "N": -1.62, "I": -0.77}, "charges_of_unlike_sites_e": {"N1": -1.55, "N2": -1.7}, "mean_basin_volumes_Å3": {"Ac": 25.7, "Np": 21.2, "N": 15.8, "I": 47.6}}, "structure": {"cell": {"a": 7.577, "b": 4.225, "c": 8.218, "beta": 106.36}, "sites": [["Ac", "2e", 0.1735, 0.25, 0.4237], ["Np", "2e", 0.1291, 0.25, 0.9072], ["N", "2e", 0.9906, 0.25, 0.1076], ["N", "2e", 0.9993, 0.25, 0.642], ["I", "2e", 0.5444, 0.25, 0.2341]], "relaxed_in": "r²SCAN+rVV10", "starting_structure": "a calculated one from the Alexandria database"}, "ground_state": {"method": "r²SCAN+rVV10", "program": "our DFT code", "energy_above_hull_meV_per_atom": 3, "magnetic_order": "antiferromagnetic"}, "run_times": {"this_property": ["Our DFT code, r²SCAN+rVV10 single point with Bader charges (20 atoms, 96 k-points, spin-polarised): 3.4 min on 16 vCPUs (Intel Xeon)."]}}